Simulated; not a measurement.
{"formula": "CaYIn4O8", "space_group": "R3m", "property": "plasma frequency and Fermi velocity", "method": {"name": "r²SCAN", "program": "The DFT code and BoltzTraP2 26.3.1", "known_error": "In our tests on 28 metals, its plasma frequencies missed the measured ones by 13% in the median and were mostly too high, most of all in the magnets Fe and FeSn, at 1.7 and 2.6 times the measured."}, "notes": ["BoltzTraP2 interpolated the bands from 111 irreducible k-points. The sums over the Fermi surface are at 300 K, without spin–orbit coupling. The plasma frequency is Drude's, unscreened. All electrons are taken to have one mean free path λ, which isn't calculated. Correlations that make electrons heavier are left out."], "values": {"plasma_frequency_eV": 2.44, "rms_fermi_velocity_1e5_m_per_s": 5.62, "resistivity_times_mean_free_path_1e-16_ohm_m2": 47.5, "lowest_plasma_frequency_eV": 2.25, "highest_plasma_frequency_eV": 2.79, "resistivity_times_mean_free_path_along_best_axis_1e-16_ohm_m2": 37.7, "resistivity_times_mean_free_path_along_worst_axis_1e-16_ohm_m2": 54.7}, "structure": {"cell": {"a": 6.575, "c": 16.416}, "sites": [["Ca", "3a", 0, 0, 0], ["Y", "3a", 0, 0, 0.3739], ["In", "3a", 0, 0, 0.7499], ["In", "9b", 0.1653, 0.8347, 0.209], ["O", "3a", 0, 0, 0.1401], ["O", "3a", 0, 0, 0.6121], ["O", "9b", 0.1551, 0.8449, 0.4649], ["O", "9b", 0.1835, 0.8165, 0.9519]], "relaxed_in": "r²SCAN", "starting_structure": "a calculated one from the Alexandria database"}, "ground_state": {"method": "r²SCAN", "program": "dft", "energy_above_hull_meV_per_atom": 99, "magnetic_order": "none"}, "notes_on_the_results": {"notes": ["The plasma frequency is 2.25 eV in the ab plane and 2.79 along c, with a root mean square of 2.44. On their own k-mesh, these sums have 0.11 states per eV and atom at the Fermi level.", "The resistivity times λ is 54.7 × 10⁻¹⁶ Ω m² in the ab plane and 37.7 along c, with a harmonic mean of 47.5.", "The remaining notes are on the crystal's structure and ground state.", "The ground state's Fermi level lies about 2.1 eV above a gap of about 1.5 eV, with 1 electron between them for every 14 atoms, and about 0.5 eV below a gap of about 0.5 eV, with 1 hole between them for every 14 atoms."]}, "run_times": {"this_property": ["r²SCAN single point with band energies (14 atoms, 6×6×6 k-mesh, bands at 44 k-points): 49 s on 4 vCPUs (Intel Xeon).", "r²SCAN single point with band energies, 2 runs (14 atoms, 6×6×6 k-mesh): 13 s (bands at 111 k-points) and 27 s (bands at 320 k-points) on 16 vCPUs (AMD EPYC).", "BoltzTraP2, band interpolation and Boltzmann transport, 2 runs (14 atoms, 1 band): 2 s (44 irreducible k-points) and 2 s (111 irreducible k-points) on 4 vCPUs (Intel Xeon).", "Together these used 14 vCPU-minutes."]}}